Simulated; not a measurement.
{"formula": "Gd2Co2Br", "space_group": "P-6m2", "property": "relaxed structure and formation energy", "method": {"name": "r²SCAN", "program": "dft", "known_error": "On magnetic metals in our tests, it missed measured formation enthalpies by 0.08 eV per atom and volumes by 2% on average. Its competing phases and elements may have used any of our builds. Put on one zero, their energies agreed within 0.13 meV per atom in nine of ten, but about one magnetic run in fifty ended in another state."}, "notes": ["A learned potential took the relaxation's first steps, and DFT finished it. No distortion of lower symmetry was looked for, except any that an order of spins or orbitals brings, so the crystal may be unstable against one.", "The hull is built from a list of measured and predicted phases of these elements, in the same method. Most of those were relaxed by a learned potential and then loosely by DFT, which in a few left the potential's cell as it was.", "In our tests the cohesive energies of 22 transition metals missed by 0.4 eV per atom on average, and a compound carries its elements' errors in proportion.", "The states at the Fermi level are averaged over about 0.1 eV.", "A label such as Co1 counts that element's sites, in the structure's order.", "r²SCAN can give a metal moments that are too large, or that the real one lacks, and can choose the wrong order."], "caution": "Some of these results are doubtful; see the notes after them.", "values": {"formation_energy_eV_per_atom": -0.699, "energy_above_hull_meV_per_atom": 0, "cohesive_energy_eV_per_atom": 4.46, "band_gap_eV": 0.0, "states_at_fermi_level_per_eV_per_atom": 1.09, "unenhanced_sommerfeld_coefficient_mJ_per_K2_per_mol_of_atoms": 2.58, "density_g_per_cm3": 7.6, "volume_Å3_per_atom": 22.37, "magnetic_order": "ferrimagnetic", "kind_of_order_is_decided_in_this_method": true, "net_moment_μB_per_formula_unit": 12.76, "dimensions_of_bonding": 3, "is_polar": false, "nearest_neighbours_Å": {"Co–Co": 2.28, "Gd–Co": 2.92, "Gd–Br": 3.25}, "neighbours": {"Gd": "6 Co at 2.92 Å, 3 Br at 3.25 Å and 1 Gd at 3.63 Å", "Co1": "3 Co at 2.28 Å and 6 Gd at 2.92 Å", "Co2": "3 Co at 2.28 Å and 6 Gd at 2.92 Å", "Br": "6 Gd at 3.25 Å [BrGd₆ trigonal prism]"}, "lowest_mixture_of_other_formulas": [{"formula": "GdCoBr", "space_group": "P-3m1", "share_of_atoms": 0.6, "formation_energy_eV_per_atom": -1.087, "structure_is_from": "Alexandria"}, {"formula": "Gd2Co3", "space_group": "Cmce", "share_of_atoms": 0.333, "formation_energy_eV_per_atom": -0.099, "structure_is_by_analogy": true}, {"formula": "Gd", "share_of_atoms": 0.067}], "energy_above_that_mixture_meV_per_atom": -14}, "structure": {"cell": {"a": 3.953, "c": 8.266}, "sites": [["Gd", "2g", 0, 0, 0.2195], ["Co", "1c", "1/3", "2/3", 0], ["Co", "1e", "2/3", "1/3", 0], ["Br", "1d", "1/3", "2/3", 0.5]], "relaxed_in": "r²SCAN", "before_relaxation": {"source": "a calculated one, made by putting other elements into a structure from the Materials Project or the Crystallography Open Database and relaxing it with the learned potential PET-OMat", "space_group": "P-6m2", "cell": {"a": 3.941, "c": 8.364}, "sites": [["Gd", "2g", 0, 0, 0.2124], ["Co", "1c", "1/3", "2/3", 0], ["Co", "1e", "2/3", "1/3", 0], ["Br", "1d", "1/3", "2/3", 0.5]]}}, "notes_on_the_results": {"notes": ["Through its 3 Br, Gd shares a face with 1 Gd, and corners with 12 Gd (Gd–Br–Gd 75 to 139°). That count leaves out Co.", "The formation energy is relative to ferromagnetic hcp Gd, ferromagnetic fcc Co (lower in r²SCAN than its usual form) and solid Br₂.", "Another structure of this formula, one built by analogy with a form of Gd₂Co₂I, in space group P6_3/mmc, lies 2 meV per atom below the crystal, which counts as a tie, and has nearly the same volume."]}, "run_times": {"relaxation_and_ground_state": ["r²SCAN single point, 25 runs (spin-polarised): from 6 s (5 atoms, 108 k-points) to 91 s (10 atoms, 300 k-points, light settings) on 4 vCPUs, summing to 13 min.", "r²SCAN relaxation, 2 runs (spin-polarised, 6 steps): 19 s (5 atoms, 500 k-points) and 58 s (10 atoms, 168 k-points) on 4 vCPUs (Intel Xeon 6975P-C).", "r²SCAN relaxation (10 atoms, 200 k-points, spin-polarised, 6 steps): 5 s on one H100 GPU.", "r²SCAN single point (5 atoms, 405 k-points, spin-polarised, light settings): 3.0 min on 4 vCPUs (Intel Xeon 6975P-C).", "r²SCAN single point with band energies (5 atoms, 1,176 k-points, bands at 185 k-points, spin-polarised): 85 s on 4 vCPUs (Intel Xeon Platinum 8259CL).", "Together these used 76 vCPU-minutes and 5 s of an H100."]}}